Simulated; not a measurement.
{"material": "4 layers of InSe, stacked as AbbA CaaC AccA CaaC", "series": ["4 layers of InSe: the stacking changes"], "method": "Plane-wave PAW DFT in VASP, with static nuclei and a dipole correction, for a free-standing stack. It's relaxed in r²SCAN+rVV10 at 380 eV and 9×9 k-points, and again in each of rev-vdW-DF2, optB86b-vdW and LDA, on that method's own lattice. The lattice is the lone layer's. HSE06-D3(BJ) gives single points on the r²SCAN+rVV10 structures, at 350 eV and 6×6 k-points. Levels are generalised Kohn–Sham ones, on the mesh and the lines of symmetry, or for HSE06 on its mesh and at the main method's edges and valleys. Spin–orbit coupling is left out unless it's named, and starts with spin were tried in r²SCAN+rVV10. Each layer's type of structure is assumed, and it may never have been made in that form. The stacking is chosen, and keeps its threefold symmetry. It needn't be the lowest. The FFT grids are set by hand, so that compared runs share them, and VASP warns wherever one is under its accurate size.", "definitions": "A stacking's letters are its planes' sites from the bottom, with capitals for the anions and a space between layers. Two layers are parallel if the sites run the same way from the first plane of each to its second. The binding energy is against the layers alone on the same lattice, per area of one interface, and a spacing is between the facing planes of atoms. The potential's step is the electrostatic potential in the vacuum above less that below, and so is positive where the dipole points up. An electron's vacuum level is that much higher below than above. The polarisation is the dipole per area, which is ε₀ times the step. The moved electrons are those that cross the middle of a gap as the layers are put together.", "known_errors": ["Against measurements, r²SCAN+rVV10's mean absolute error, as a share of their mean, is 16% for the steps of BN's and four dichalcogenides' parallel stacks of 2 to 6 layers (chiefly Wang et al., arXiv:2108.07659, and Cao et al., arXiv:2407.20303; 14 values, mostly too low; 18% in changes between like cases, with 13 of 16 the right way; mark met); 0.3% for hexagonal layers' lattice constants, against their bulk crystals' (11 values, mostly too high; 2.2% in changes between like cases, with 53 of 53 the right way; mark met); 1.6% for the distances between layers' middles, against their bulk crystals' (13 values, mostly too high; 3.4% in changes between like cases, with 67 of 67 the right way; mark met). The marks are our own, and were set beforehand.", "r²SCAN+rVV10's steps are 10% off measured ones in bilayers and 20% in thicker stacks, for BN and dichalcogenides. It puts MoS₂'s above those of WS₂, MoSe₂ and WSe₂, where the one study of all four puts it lowest.", "The LDA has no long-range dispersion. Its binding energies in an early sample of bilayers differ from r²SCAN+rVV10's by 34% (144 cases, mostly below, and 50% at worst).", "Band edges and gaps weren't checked against measurements. These methods' gaps, HSE06's included, are usually under a free layer's quasiparticle gap."], "doubts": ["Some of these results are doubtful; see the notes after them."], "layers": [{"layer": "InSe", "structure": "of GaSe's type", "r²SCAN+rVV10": {"own_lattice_constant_A": 4.005, "strain_percent": 0.0, "size_of_its_own_step_V": 0.0}}], "each_layer_against_the_one_below": ["parallel", "antiparallel", "antiparallel"], "lattice_constant_A": {"r²SCAN+rVV10": 4.005, "rev-vdW-DF2": 4.035, "optB86b-vdW": 4.022, "LDA": 3.951}, "binding_energy_meV_per_A2": {"r²SCAN+rVV10": 14.84, "LDA": 9.94}, "spacings_from_the_bottom_A": {"r²SCAN+rVV10": [3.121, 3.163, 3.169], "rev-vdW-DF2": [3.008, 3.074, 3.079], "optB86b-vdW": [3.011, 3.073, 3.076], "LDA": [2.872, 2.951, 2.949]}, "potential's_step_mV": {"r²SCAN+rVV10": 0.6, "rev-vdW-DF2": 4.6, "optB86b-vdW": 5.8, "LDA": 9.9}, "methods_agree_on_its_sign": "too small to tell in some", "polarisation_pC_per_m": {"r²SCAN+rVV10": 0.005, "rev-vdW-DF2": 0.041, "optB86b-vdW": 0.051, "LDA": 0.088}, "rise_of_the_mean_potential_at_the_atoms_from_each_layer_to_the_next_mV": {"r²SCAN+rVV10": [14.9, -1.3, -13.4], "rev-vdW-DF2": [27.9, -3.9, -20.2], "rev-vdW-DF2 with spin–orbit coupling": [28.0, -3.9, -20.4], "optB86b-vdW": [27.0, -3.4, -18.7], "LDA": [33.3, -3.5, -19.4]}, "electrons_moved_up_across_each_gap_1e12_per_cm2": {"r²SCAN+rVV10": [-0.42, 0.03, 0.11]}, "gap_eV": {"r²SCAN+rVV10": 1.197, "rev-vdW-DF2": 0.625, "rev-vdW-DF2 with spin–orbit coupling": 0.608, "optB86b-vdW": 0.701, "LDA": 0.713, "HSE06": 1.53}, "valence_and_conduction_edges_against_the_vacuum_above_eV": {"r²SCAN+rVV10": [-5.74, -4.543], "rev-vdW-DF2": [-5.653, -5.028], "rev-vdW-DF2 with spin–orbit coupling": [-5.626, -5.019], "optB86b-vdW": [-5.626, -4.926], "LDA": [-5.575, -4.862], "HSE06": [-5.948, -4.419]}, "their_places": {"r²SCAN+rVV10": ["0.11 of the way from Γ to K, with 16%, 36%, 34% and 14% on the layers from the bottom", "Γ, with 21%, 30%, 30% and 19% on the layers from the bottom"], "rev-vdW-DF2 with spin–orbit coupling": ["0.17 of the way from Γ to M, with 18%, 36%, 32% and 14% on the layers from the bottom", "Γ, with 25%, 27%, 26% and 22% on the layers from the bottom"], "HSE06": ["0.11 of the way from Γ to K, with 16%, 37%, 34% and 14% on the layers from the bottom", "Γ, with 20%, 31%, 30% and 19% on the layers from the bottom"]}, "r²SCAN+rVV10_structure": {"cell_A": [[3.4685, -2.0026, 0.0], [3.4685, 2.0026, 0.0], [0.0, 0.0, 45.0]], "fractional_positions": {"Se": "0.0000 0.0000 0.1576; 0.0000 0.0000 0.2764; 0.6667 0.6667 0.3458; 0.6667 0.6667 0.4646; 0.0000 0.0000 0.5349; 0.0000 0.0000 0.6537; 0.6667 0.6667 0.7241; 0.6667 0.6667 0.8430", "In": "0.3333 0.3333 0.1860; 0.3333 0.3333 0.2480; 0.0000 0.0000 0.3742; 0.0000 0.0000 0.4362; 0.6667 0.6667 0.5633; 0.6667 0.6667 0.6253; 0.0000 0.0000 0.7525; 0.0000 0.0000 0.8145"}}, "notes_on_the_results": {"doubts": ["At HSE06's coarser settings r²SCAN+rVV10's step is -0.5 mV, in place of 0.6, so HSE06's isn't given."]}, "run_times": ["r²SCAN+rVV10 relaxation in VASP, 3 runs (4 atoms): 139 to 314 s each on 8 vCPUs (AMD EPYC, Intel Xeon).", "r²SCAN+rVV10 relaxation in VASP (16 atoms): 1,381 s on 16 vCPUs (AMD EPYC).", "r²SCAN+rVV10 single point and bands in VASP (16 atoms): 495 s on 32 vCPUs (Intel Xeon).", "rev-vdW-DF2 relaxation in VASP, 2 runs (4 atoms): 170 to 203 s each on 8 vCPUs (AMD EPYC).", "rev-vdW-DF2 relaxation in VASP (16 atoms): 493 s on 16 vCPUs (AMD EPYC).", "rev-vdW-DF2 single point and bands in VASP (16 atoms): 515 s on 16 vCPUs (AMD EPYC).", "rev-vdW-DF2 single point and bands with spin–orbit coupling in VASP (16 atoms): 1,531 s on 32 vCPUs (Intel Xeon).", "optB86b-vdW relaxation in VASP, 2 runs (4 atoms): 135 to 178 s each on 8 vCPUs (AMD EPYC).", "optB86b-vdW relaxation in VASP (16 atoms): 492 s on 16 vCPUs (AMD EPYC).", "optB86b-vdW single point and bands in VASP (16 atoms): 517 s on 16 vCPUs (AMD EPYC).", "LDA relaxation in VASP, 2 runs (4 atoms): 49 to 68 s each on 8 vCPUs (AMD EPYC).", "LDA relaxation in VASP (16 atoms): 704 s on 16 vCPUs (AMD EPYC).", "LDA single point and bands in VASP (16 atoms): 421 s on 16 vCPUs (AMD EPYC).", "r²SCAN+rVV10 single points with spin in VASP (16 atoms): 1,512 s on 16 vCPUs (AMD EPYC).", "r²SCAN+rVV10 single points of the layers, together and alone, in VASP (16 atoms): 1,192 s on 16 vCPUs (AMD EPYC).", "HSE06-D3(BJ) single point in VASP (16 atoms): 2,060 s on 32 vCPUs (AMD EPYC)."]}